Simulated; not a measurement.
{"formula": "In2SnTeO8", "space_group": "Cmmm", "property": "phonon spectrum", "method": {"name": "harmonic phonons by finite displacements in r²SCAN", "program": "The DFT code for the forces and phonopy 4.13 for the interpolation, with our own scripts for the force constants and sums", "known_error": "In our tests of r²SCAN on insulators without moments, the highest optical frequency at Γ, without any longitudinal shift, was typically 1.3% from the measured one (91 crystals) and the entropy at 298 K 1.2% (62), with nine in ten within about 6 and 4%, but one soft polar mode was 30% too low."}, "notes": ["The force constants are from frozen waves at 6 distinct wavevectors, on a superlattice that is at least 9 Å across.", "The LO–TO splitting is from Born charges and ε∞ found by perturbation theory with r²SCAN.", "The optical frequencies at Γ are without the shift of the longitudinal modes.", "On a superlattice under 10 Å across the displacements may be off by 5% or more, since it has few of the long waves on which they rest.", "The sums over the modes are given whether or not the crystal survives to each temperature, and leave out anharmonicity and thermal expansion.", "An instability between the calculated wavevectors could be missed, as could a weak one to a uniform strain.", "The Debye temperature is that of a Debye spectrum with the same mean frequency, and can lie far from the usual one, which rests on the sound waves.", "The dispersion's lines are in the reciprocal axes of the conventional cell, and run from Γ up to the wave that doubles the primitive cell. A point with * is interpolated, which is least sure for the lowest branches, and can make a real mode imaginary. At ζ = 0 the longitudinal modes have their shift for that direction. On a superlattice under 10 Å across, a low mode with * can be off by half or more, as one was in our test of HfVGe.", "Wavevectors q are in the reciprocal axes of the conventional cell.", "The values leave out spin–orbit coupling.", "The remaining notes are on the crystal's structure and ground state.", "The gap of an oxide of Zn, Cd, In or tetravalent Sn in r²SCAN is often half the real one."], "values": {"has_imaginary_modes": false, "highest_frequency_cm-1": 803, "optical_frequencies_at_gamma_cm-1": [96, 110, 128, 131, 142, 182, 200, 206, 229, 234, 263, 277, 282, 290, 293, 352, 378, 400, 438, 450, 481, 524, 549, 558, 560, 587, 590, 634, 637, 662, 673, 727, 759], "highest_longitudinal_frequency_at_gamma_cm-1": 798, "frequencies_at_zone_boundary_cm-1": {"q = (1, 0, 0)": [67, 74, 92, 95, 99, 130, 144, 156, 194, 206, 209, 220, 241, 269, 269, 275, 299, 305, 313, 403, 404, 454, 466, 491, 496, 501, 536, 558, 562, 602, 634, 661, 683, 702, 738, 780], "q = (0, 0, 1/2)": [73, 75, 90, 92, 142, 172, 177, 178, 184, 185, 188, 189, 213, 219, 247, 269, 297, 321, 335, 371, 412, 477, 507, 509, 522, 562, 568, 578, 604, 613, 635, 644, 656, 702, 740, 750], "q = (1, 0, 1/2)": [75, 89, 96, 109, 157, 157, 179, 185, 195, 200, 201, 204, 217, 238, 240, 277, 281, 310, 316, 372, 417, 485, 494, 496, 502, 516, 522, 533, 577, 586, 642, 655, 685, 704, 755, 762], "q = (1/2, 1/2, 0)": [99, 108, 113, 114, 122, 135, 138, 163, 176, 182, 191, 195, 231, 272, 275, 279, 300, 308, 358, 374, 395, 426, 481, 491, 494, 499, 517, 556, 594, 607, 627, 672, 674, 731, 741, 789], "q = (1/2, 1/2, 1/2)": [109, 122, 129, 129, 144, 146, 151, 152, 177, 190, 193, 232, 235, 238, 258, 265, 292, 299, 343, 348, 408, 463, 476, 494, 509, 519, 523, 523, 599, 606, 629, 677, 689, 729, 745, 766]}, "dispersion_cm-1": {"(ζ, 0, 0)": {"ζ = 0": [0, 0, 0, 96, 110, 128, 131, 142, 182, 206, 210, 234, 261, 263, 277, 282, 290, 293, 378, 392, 400, 438, 450, 481, 524, 549, 558, 560, 587, 590, 634, 639, 673, 727, 759, 798], "ζ = 1/2*": [58, 89, 114, 115, 123, 143, 155, 164, 176, 178, 199, 205, 233, 273, 282, 285, 293, 307, 348, 390, 401, 423, 480, 485, 490, 506, 538, 560, 573, 593, 620, 676, 678, 731, 737, 800], "ζ = 1": [67, 74, 92, 95, 99, 130, 144, 156, 194, 206, 209, 220, 241, 269, 269, 275, 299, 305, 313, 403, 404, 454, 466, 491, 496, 501, 536, 558, 562, 602, 634, 661, 683, 702, 738, 780]}, "(0, ζ, 0)": {"ζ = 0": [0, 0, 0, 96, 110, 131, 132, 142, 200, 205, 229, 234, 250, 263, 282, 290, 293, 304, 352, 378, 400, 438, 450, 497, 524, 549, 558, 560, 590, 634, 637, 662, 673, 692, 727, 759], "ζ = 1/2*": [38, 65, 103, 113, 116, 133, 136, 140, 171, 201, 211, 217, 241, 267, 277, 282, 300, 301, 331, 394, 396, 452, 453, 490, 507, 525, 535, 554, 610, 612, 635, 662, 673, 703, 734, 770], "ζ = 1": [67, 74, 92, 95, 99, 130, 144, 156, 194, 206, 209, 220, 241, 269, 269, 275, 299, 305, 313, 403, 404, 454, 466, 491, 496, 501, 536, 558, 562, 602, 634, 661, 683, 702, 738, 780]}, "(0, 0, ζ)": {"ζ = 0": [0, 0, 0, 96, 110, 128, 131, 144, 182, 200, 206, 229, 234, 263, 277, 282, 293, 302, 352, 378, 400, 450, 481, 523, 549, 558, 560, 587, 590, 623, 634, 637, 662, 702, 727, 759], "ζ = 1/4*": [38, 50, 97, 104, 109, 114, 156, 173, 183, 193, 200, 209, 221, 241, 273, 284, 289, 309, 344, 375, 406, 470, 479, 523, 538, 561, 562, 584, 596, 619, 634, 640, 659, 702, 733, 756], "ζ = 1/2": [73, 75, 90, 92, 142, 172, 177, 178, 184, 185, 188, 189, 213, 219, 247, 269, 297, 321, 335, 371, 412, 477, 507, 509, 522, 562, 568, 578, 604, 613, 635, 644, 656, 702, 740, 750]}}, "density_of_states": {"bin_width_cm-1": 50, "percent_of_modes": [0, 4, 12, 12, 8, 11, 4, 4, 3, 8, 9, 5, 5, 6, 5, 3, 0]}, "mean_frequency_cm-1": 373, "mean_frequency_by_element_cm-1": {"In": 179, "Sn": 201, "Te": 257, "O": 458}, "debye_temperature_of_the_mean_frequency_K": 716, "widest_gap_cm-1": 0, "zero_point_energy_meV_per_atom": 69.4, "vibrational_free_energy_meV_per_atom": {"50 K": 69, "100 K": 68, "200 K": 59, "298 K": 43, "600 K": -41, "1000 K": -207}, "vibrational_entropy_J_per_K_mol_atoms": {"50 K": 1.1, "100 K": 4.6, "200 K": 12.2, "298 K": 18.9, "600 K": 33.6, "1000 K": 45.7}, "isochoric_heat_capacity_J_per_K_mol_atoms": {"50 K": 2.7, "100 K": 7.7, "200 K": 14.6, "298 K": 18.6, "600 K": 22.9, "1000 K": 24.2}, "isochoric_specific_heat_at_298_K_J_per_g_K": 0.37, "mean_on_site_force_constant_N_per_m": {"In": 286, "Sn": 393, "Te": 686, "O": 233}, "rms_displacement_along_one_axis_at_298_K_Å": {"In": 0.064, "Sn": 0.062, "Te": 0.053, "O": 0.081}, "rms_displacement_along_one_axis_at_0_K_Å": {"In": 0.032, "Sn": 0.031, "Te": 0.027, "O": 0.055}, "rms_displacement_by_axis_at_298_K_Å": {"In": {"a": 0.067, "b": 0.069, "c": 0.053}, "Sn": {"a": 0.055, "b": 0.076, "c": 0.053}, "Te": {"a": 0.053, "b": 0.057, "c": 0.047}, "O": {"a": 0.081, "b": 0.094, "c": 0.066}}}, "structure": {"cell": {"a": 6.654, "b": 6.955, "c": 6.425}, "sites": [["In", "4k", 0, 0, 0.2501], ["Sn", "2b", 0.5, 0, 0], ["Te", "2c", 0.5, 0, 0.5], ["O", "4g", 0.2028, 0, 0], ["O", "4h", 0.2121, 0, 0.5], ["O", "8n", 0, 0.3172, 0.2696]], "relaxed_in": "r²SCAN", "starting_structure": "a calculated one from the Alexandria database"}, "ground_state": {"method": "r²SCAN", "program": "dft", "energy_above_hull_meV_per_atom": 49, "magnetic_order": "none"}, "notes_on_the_results": {"notes": ["The zone's boundary is listed only where a wave doubles the cell. The softest mode there has 44% of its kinetic energy on In, 23% on Sn, 19% on Te and 13% on O, and moves the atoms mostly along a.", "The spectrum has no gap wider than 6 cm⁻¹."]}, "run_times": {"this_property": ["r²SCAN single point (12 atoms, 256 k-points): 19 s on 4 vCPUs (AMD EPYC).", "r²SCAN single point, 54 runs: from 8 s (12 atoms, 256 k-points) to 38 s (24 atoms, 128 k-points) on 16 vCPUs, summing to 17 min.", "r²SCAN DFPT permittivity and Born charges with their ground state (12 atoms, 150 k-points, further k-points of its own for the field's response): 56 s on 16 vCPUs (AMD EPYC).", "phonopy, phonon spectrum and thermal properties from given force constants (12 atoms): 5 s on 4 vCPUs (Intel Xeon).", "phonopy, phonon density of states from given force constants (12 atoms): 3 s on 4 vCPUs (Intel Xeon).", "phonopy, phonon dispersion from given force constants (12 atoms): 2 s on 4 vCPUs (Intel Xeon).", "Together these used 4.7 vCPU-hours."]}}